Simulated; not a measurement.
{"formula": "FeAs4", "space_group": "C222_1", "property": "point defect", "of": {"defect": "O on As's site", "site": ["As", "8c", 0.2189, 0.4772, 0.7022]}, "method": {"name": "HSE06 supercell at one k-point, with the atoms held where r²SCAN left them after a search in PBEsol, and corrected for its size", "program": "VASP 6.6.1, with our DFT code for the band gap and the permittivities, and pydefect 0.10.1 for the correction"}, "notes": ["Charges from +1 to −1 were calculated, in a supercell of 60 atoms whose images lie 11.0 Å apart. There, at one mean-value k-point, away from Γ, VASP relaxed eleven defect structures with PBEsol, and then, with r²SCAN, the best at each charge that the defect held. A relaxation stops, often at its first step in the second functional, once it is predicted to gain under 4 meV more in the first or 8 meV in the second, and that gain is counted. One that runs out of steps may have up to 50 meV left. The size correction (after Kumagai and Oba) uses a static permittivity of 28 to 33 by axis. Of two sites it is on the one that is lowest at a charge of +1, by 0.92 eV in PBEsol. Its other charges were started only there, and on another site its levels may differ.", "Only the nearest neighbours are listed, so longer bonds may be left out.", "HSE06 may make the gap of a non-magnetic compound of Fe far too wide, as it does pyrite's by over 1 eV, so levels may lie nearer one edge or both than is given.", "The remaining notes are on the crystal's structure and ground state.", "r²SCAN puts the magnetic metals Cr, Fe and Co too low in energy beside many of their compounds, so one that has been made can seem unstable, most of all where that element is among its competing phases."], "caution": "Some of these results are doubtful; see the notes after them.", "structure": {"cell": {"a": 5.389, "b": 10.97, "c": 5.931}, "sites": [["Fe", "4b", 0, 0.1787, 0.25], ["As", "8c", 0.1815, 0.1881, 0.6242], ["As", "8c", 0.2189, 0.4772, 0.7022]], "relaxed_in": "r²SCAN", "starting_structure": "a calculated one from the Alexandria database"}, "values": {"host_band_gap_eV": 1.5, "further_charges_may_be_stable": true}, "ground_state": {"method": "r²SCAN", "program": "our DFT code", "energy_above_hull_meV_per_atom": 30, "magnetic_order": "none"}, "notes_on_the_results": {"notes": ["VASP then ran HSE06 on two of the defect's structures and on the perfect cell, with the atoms held. Those are the states that were stable in r²SCAN or might become so, and the hybrid hasn't tested any other charge. The valence-band top is the perfect cell's highest level, moved by r²SCAN's step from its k-point to the true top, and the gap of 1.5 eV is HSE06's by our DFT code.", "As the Fermi level rises through the gap, the defect's charge goes from 0 to −1. (0/−1) lies 0.98 eV above the valence-band top and 0.51 eV below the conduction-band bottom. No positive state was found to be stable in the gap.", "Counting from the valence-band top, the study from r²SCAN's energies, in the same gap, has (0/−1) shallow, about 0.016 eV from the valence-band top by a hydrogen-like model. Not all of that study's levels are settled.", "At a charge of 0, with one unpaired electron and 70% of the atoms' spin on two Fe, it has 2 As at 1.78 to 2.62 Å and 1 Fe at 2.03 Å, where As had 1 Fe at 2.30 Å and 3 As at 2.43 to 2.59 Å (of which 1 As is now 3.26 Å away), and lies 0.6 Å off the site. At a charge of −1, it has 1 As at 1.77 Å and 1 Fe at 2.04 Å, where As had 1 Fe at 2.30 Å and 3 As at 2.43 to 2.59 Å (of which 2 As are now 2.67 to 3.28 Å away), and lies 0.7 Å off the site.", "At a charge of 0, HSE06 leaves a force of 1.1 eV/Å, net of any in the perfect cell, on an atom, so that state might gain up to some tenths of an eV by relaxing.", "The study in r²SCAN has this doubt. By a count of its electrons it could be a donor, but no run at a positive charge gave a state that is counted. r²SCAN's valence band lies above HSE06's, and may cover a donor level. So any level near that band may be wrong, and a positive charge may be stable.", "The remaining notes are on the crystal's structure and ground state.", "Another structure of this formula, one built by analogy with a form of FeP₄, in space group C2/c, lies 13 meV per atom below the crystal.", "At its size, the gap in r²SCAN is typically 20 to 40% too narrow, by our tests, and can be under half the real one."], "on_the_method": {"known_error": "Twenty donors' levels were 0.13 eV from measured ones on average, but the eight deeper than 0.1 eV were 0.3 off and the worst 1.2."}}, "run_times": {"this_property": ["Our DFT code, r²SCAN single point (10 atoms, 72 k-points): 19 s on 4 vCPUs (Intel Xeon).", "Our DFT code, HSE06 single point with band energies (10 atoms, 90 k-points, bands at 10 k-points): 3.8 min on 16 vCPUs (Intel Xeon).", "Our DFT code, r²SCAN single point with band energies (10 atoms, 135 k-points, bands at 4 k-points): 19 s on 4 vCPUs (Intel Xeon).", "Our DFT code, r²SCAN DFPT Γ-point phonons, permittivity and Born charges with their ground state (10 atoms, 240 k-points, further k-points of its own for the field's response): 72 s on 16 vCPUs (Intel Xeon).", "pydefect, finite-size charge corrections, 11 runs: 2 to 3 s each on 4 vCPUs (AMD EPYC), summing to 28 s.", "Its runs, timed or not, include those on the perfect crystal, and the semilocal search for the defect's structures."]}}